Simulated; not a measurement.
{"series": "Ions by the loss of OMe from Sb(OMe)ₙ, in the gas", "what_changes": "the number of OMe ligands, n", "about": "These values are gathered from the members' own records, and the series may have further members that aren't given here. A pair of members is compared in the methods that have both. The methods disagree on it if two put it in opposite orders, each by more than any stated margin, and it's otherwise too close to tell if one is within that margin. Signs are counted likewise. A percentage is null where the mean size is within the margin. Agreement between methods doesn't show that they're right.", "quantities": [{"quantity": "the threshold at 0 K of dissociative attachment, with the electron on what is lost, in eV", "methods_and_checks": ["A threshold is the least energy that an electron has to bring for the parts at rest, with no barrier or resonance calculated, and a negative one means that the step gives out energy. Single points in PySCF, in a triple-zeta basis with diffuse functions (quadruple zeta for CCSD(T)), on ωB97X-D3(BJ) structures, with a shared spin–orbit shift and, unless the value is vertical, zero-point energy. A member may never have been made. Each ion has the lowest form that any start reached. Other isomers weren't searched for, and may lie lower. Thresholds of attachment aren't checked against measurements."], "members": [{"member": "e⁻ + Sb(OMe) → Sb + OCH3⁻", "ωB97M-V": 1.0, "PBE0-D3(BJ)": 1.01, "r²SCAN-D4": 1.0, "B2GP-PLYP-D3(BJ)": 1.01, "CCSD(T)": 0.91}, {"member": "e⁻ + Sb(OMe)2 → Sb(OMe) + OCH3⁻", "ωB97M-V": 1.37, "PBE0-D3(BJ)": 1.32, "r²SCAN-D4": 1.3, "B2GP-PLYP-D3(BJ)": 1.38, "CCSD(T)": 1.36}, {"member": "e⁻ + Sb(OMe)3 → Sb(OMe)2 + OCH3⁻", "ωB97M-V": 1.72, "PBE0-D3(BJ)": 1.67, "r²SCAN-D4": 1.64, "B2GP-PLYP-D3(BJ)": 1.75, "CCSD(T)": 1.82}], "agreement": {"margin": 0.05, "all methods": {"on_each_member's_sign": {"agree": 3, "disagree": 0}, "on_each_pair's_order": {"agree": 3, "disagree": 0}}, "PBE0-D3(BJ) against ωB97M-V": {"on_each_member's_sign": {"agree": 3, "disagree": 0}, "on_each_pair's_order": {"agree": 3, "disagree": 0}, "mean_difference": -0.03, "mean_absolute_difference_as_percent_of_the_mean_size": 2.7, "mean_absolute_difference_in_changes_between_members_as_percent_of_their_mean_size": 8.3}, "r²SCAN-D4 against ωB97M-V": {"on_each_member's_sign": {"agree": 3, "disagree": 0}, "on_each_pair's_order": {"agree": 3, "disagree": 0}, "mean_difference": -0.05, "mean_absolute_difference_as_percent_of_the_mean_size": 3.7, "mean_absolute_difference_in_changes_between_members_as_percent_of_their_mean_size": 11.1}, "B2GP-PLYP-D3(BJ) against ωB97M-V": {"on_each_member's_sign": {"agree": 3, "disagree": 0}, "on_each_pair's_order": {"agree": 3, "disagree": 0}, "mean_difference": 0.0167, "mean_absolute_difference_as_percent_of_the_mean_size": 1.2, "mean_absolute_difference_in_changes_between_members_as_percent_of_their_mean_size": 2.8}, "CCSD(T) against ωB97M-V": {"on_each_member's_sign": {"agree": 3, "disagree": 0}, "on_each_pair's_order": {"agree": 3, "disagree": 0}, "mean_difference": 0.0, "mean_absolute_difference_as_percent_of_the_mean_size": 4.9, "mean_absolute_difference_in_changes_between_members_as_percent_of_their_mean_size": 26.4}}}, {"quantity": "the threshold at 0 K of dissociative ionisation, in eV", "methods_and_checks": ["A threshold is the least energy that an electron has to bring for the parts at rest, with no barrier or resonance calculated, and a negative one means that the step gives out energy. Single points in PySCF, in a triple-zeta basis with diffuse functions (quadruple zeta for CCSD(T)), on ωB97X-D3(BJ) structures, with a shared spin–orbit shift and, unless the value is vertical, zero-point energy. A member may never have been made. Each ion has the lowest form that any start reached. Other isomers weren't searched for, and may lie lower. The check that follows covers only the members that are marked as within it. On 16 measured thresholds of dissociative ionisation (of halomethanes, three hydrides and three carbonyls), ωB97M-V is off by a mean of 0.25 eV (2.1%), which passes the limit of 3% that was set beforehand, as do its trends."], "members": [{"member": "e⁻ + Sb(OMe) → Sb⁺ + OCH3 + 2 e⁻", "note": "One determinant may give only part of the spin–orbit lowering of the free Sb⁺, so thresholds that produce it may be too high.", "ωB97M-V": 11.04, "PBE0-D3(BJ)": 11.12, "r²SCAN-D4": 11.26, "B2GP-PLYP-D3(BJ)": 11.12, "CCSD(T)": 11.16}, {"member": "e⁻ + Sb(OMe)2 → Sb(OMe)⁺ + OCH3 + 2 e⁻", "ωB97M-V": 10.52, "PBE0-D3(BJ)": 10.45, "r²SCAN-D4": 10.46, "B2GP-PLYP-D3(BJ)": 10.51, "CCSD(T)": 10.61}, {"member": "e⁻ + Sb(OMe)3 → Sb(OMe)2⁺ + OCH3 + 2 e⁻", "ωB97M-V": 10.2, "PBE0-D3(BJ)": 10.05, "r²SCAN-D4": 10.0, "B2GP-PLYP-D3(BJ)": 10.15, "CCSD(T)": 10.31}], "agreement": {"margin": 0.05, "all methods": {"on_each_member's_sign": {"agree": 3, "disagree": 0}, "on_each_pair's_order": {"agree": 3, "disagree": 0}}, "PBE0-D3(BJ) against ωB97M-V": {"on_each_member's_sign": {"agree": 3, "disagree": 0}, "on_each_pair's_order": {"agree": 3, "disagree": 0}, "mean_difference": -0.0467, "mean_absolute_difference_as_percent_of_the_mean_size": 0.9, "mean_absolute_difference_in_changes_between_members_as_percent_of_their_mean_size": 27.4}, "r²SCAN-D4 against ωB97M-V": {"on_each_member's_sign": {"agree": 3, "disagree": 0}, "on_each_pair's_order": {"agree": 3, "disagree": 0}, "mean_difference": -0.0133, "mean_absolute_difference_as_percent_of_the_mean_size": 1.5, "mean_absolute_difference_in_changes_between_members_as_percent_of_their_mean_size": 50.0}, "B2GP-PLYP-D3(BJ) against ωB97M-V": {"on_each_member's_sign": {"agree": 3, "disagree": 0}, "on_each_pair's_order": {"agree": 3, "disagree": 0}, "mean_difference": 0.00667, "mean_absolute_difference_as_percent_of_the_mean_size": 0.4, "mean_absolute_difference_in_changes_between_members_as_percent_of_their_mean_size": 15.5}, "CCSD(T) against ωB97M-V": {"on_each_member's_sign": {"agree": 3, "disagree": 0}, "on_each_pair's_order": {"agree": 3, "disagree": 0}, "mean_difference": 0.107, "mean_absolute_difference_as_percent_of_the_mean_size": 1.0, "mean_absolute_difference_in_changes_between_members_as_percent_of_their_mean_size": 3.6}}}, {"quantity": "the threshold at 0 K of dissociative attachment, with the electron on what remains, in eV", "methods_and_checks": ["A threshold is the least energy that an electron has to bring for the parts at rest, with no barrier or resonance calculated, and a negative one means that the step gives out energy. Single points in PySCF, in a triple-zeta basis with diffuse functions (quadruple zeta for CCSD(T)), on ωB97X-D3(BJ) structures, with a shared spin–orbit shift and, unless the value is vertical, zero-point energy. A member may never have been made. Each ion has the lowest form that any start reached. Other isomers weren't searched for, and may lie lower. Thresholds of attachment aren't checked against measurements."], "members": [{"member": "e⁻ + Sb(OMe) → Sb⁻ + OCH3", "ωB97M-V": 1.39, "PBE0-D3(BJ)": 1.33, "r²SCAN-D4": 1.31, "B2GP-PLYP-D3(BJ)": 1.55, "CCSD(T)": 1.47}, {"member": "e⁻ + Sb(OMe)2 → Sb(OMe)⁻ + OCH3", "ωB97M-V": 1.64, "PBE0-D3(BJ)": 1.56, "r²SCAN-D4": 1.58, "B2GP-PLYP-D3(BJ)": 1.79, "CCSD(T)": 1.75}, {"member": "e⁻ + Sb(OMe)3 → Sb(OMe)2⁻ + OCH3", "ωB97M-V": 1.98, "PBE0-D3(BJ)": 1.9, "r²SCAN-D4": 1.93, "B2GP-PLYP-D3(BJ)": 2.13, "CCSD(T)": 2.14}], "agreement": {"margin": 0.05, "all methods": {"on_each_member's_sign": {"agree": 3, "disagree": 0}, "on_each_pair's_order": {"agree": 3, "disagree": 0}}, "PBE0-D3(BJ) against ωB97M-V": {"on_each_member's_sign": {"agree": 3, "disagree": 0}, "on_each_pair's_order": {"agree": 3, "disagree": 0}, "mean_difference": -0.0733, "mean_absolute_difference_as_percent_of_the_mean_size": 4.4, "mean_absolute_difference_in_changes_between_members_as_percent_of_their_mean_size": 3.4}, "r²SCAN-D4 against ωB97M-V": {"on_each_member's_sign": {"agree": 3, "disagree": 0}, "on_each_pair's_order": {"agree": 3, "disagree": 0}, "mean_difference": -0.0633, "mean_absolute_difference_as_percent_of_the_mean_size": 3.8, "mean_absolute_difference_in_changes_between_members_as_percent_of_their_mean_size": 5.1}, "B2GP-PLYP-D3(BJ) against ωB97M-V": {"on_each_member's_sign": {"agree": 3, "disagree": 0}, "on_each_pair's_order": {"agree": 3, "disagree": 0}, "mean_difference": 0.153, "mean_absolute_difference_as_percent_of_the_mean_size": 9.2, "mean_absolute_difference_in_changes_between_members_as_percent_of_their_mean_size": 1.7}, "CCSD(T) against ωB97M-V": {"on_each_member's_sign": {"agree": 3, "disagree": 0}, "on_each_pair's_order": {"agree": 3, "disagree": 0}, "mean_difference": 0.117, "mean_absolute_difference_as_percent_of_the_mean_size": 7.0, "mean_absolute_difference_in_changes_between_members_as_percent_of_their_mean_size": 13.6}}}]}